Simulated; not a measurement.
{"formula": "ZnSiN2", "space_group": "Pna2_1", "property": "surface energy and band edges", "of": {"face": "(1 1 0)", "terminations": ["half a plane of Zn, with N at 0.21 Å beneath it as cut", "half a plane of Zn, with ZnN at 0.66 Å beneath it as cut"]}, "method": {"name": "r²SCAN on a slab", "program": "dft"}, "notes": ["The cut leaves half of one plane on each side, and a face that ends in a whole plane can have very different values.", "The cut breaks 12.2 Zn–N (2.03 to 2.05 Å) and 4.9 Si–N (1.75 Å) bonds per nm², for the two new faces together.", "The slab's two sides differ, so its energy and stress are their means, and any pair of numbers is in the order of the terminations.", "The slab is bare and stoichiometric. A learned potential (PET-OMat) chose its cut.", "The remaining notes are on the crystal's structure and ground state.", "The gap in r²SCAN is typically 20 to 30% too narrow, by our tests."], "caution": "Some of these results are doubtful; see the notes after them.", "values": {"mean_surface_energy_J_per_m2": null, "ionisation_energy_eV": null, "electron_affinity_eV": null}, "structure": {"cell": {"a": 5.235, "b": 6.254, "c": 5.022}, "sites": [["Zn", "4a", 0.0837, 0.1245, 0], ["Si", "4a", 0.0727, 0.6251, 0.0009], ["N", "4a", 0.0555, 0.5988, 0.3468], ["N", "4a", 0.1077, 0.1519, 0.4055]], "relaxed_in": "r²SCAN", "starting_structure": "a calculated one from the Materials Project", "slab": {"atoms": 160, "thickness_A": 20.1, "surface_cell": {"a": 8.16, "b": 10.04, "gamma": 90.0}}}, "ground_state": {"method": "r²SCAN", "program": "dft", "energy_above_hull_meV_per_atom": 0, "magnetic_order": "none"}, "notes_on_the_results": {"notes": ["As cut, the slab has an electric field inside, from a polar cut or from charge that passes between its sides, and it wasn't relaxed. Another termination of this face needn't have one. Such a field tilts a slab's levels, and makes its energy depend on its thickness. So its figures are unreliable, and none is given as a value."], "on_the_method": {"known_error": "None applies, since it gives no value."}}, "run_times": {"this_property": ["The learned potential PET-OMat, first guess at the structure, which DFT may not use (16 atoms): 7 s on 4 vCPUs (Intel Xeon).", "The learned potential PET-OMat, screening and relaxations of candidate slabs, 3 runs (at most 128 atoms): from 1.7 min (1 face) to 12 min (14 faces) on 16 vCPUs (AMD EPYC), summing to 16 min.", "r²SCAN relaxation in a fixed cell, 8 runs (cell with vacuum): from 32 s (32 atoms, 12 k-points, 4 steps) to 3.9 min (48 atoms, 8 k-points, 5 steps) on 16 vCPUs, summing to 11 min.", "r²SCAN single point, 11 runs: from 13 s (16 atoms, 4×4×4 k-mesh) to 62 s (32 atoms, 16 k-points, cell with vacuum) on 4 vCPUs (Intel Xeon), summing to 6.3 min.", "r²SCAN single point, 10 runs: from 16 s (48 atoms, 16 k-points, cell with vacuum) to 9.2 min (80 atoms, 77 k-points, cell with vacuum) on 16 vCPUs, summing to 18 min.", "r²SCAN single point (160 atoms, 42 k-points, cell with vacuum): 17 min on 32 vCPUs (Intel Xeon).", "r²SCAN single point with band energies, 4 runs (cell with vacuum): from 44 s (48 atoms, 16 k-points, bands at 28 k-points) to 3.5 min (80 atoms, 12 k-points, bands at 22 k-points) on 16 vCPUs (AMD EPYC), summing to 7.3 min.", "r²SCAN single point with band energies, 2 runs (16 atoms, bands at 1 k-point): 10 s (36 k-points) and 12 s (54 k-points) on 4 vCPUs (Intel Xeon).", "HSE06 single point with band energies (16 atoms, 36 k-points, bands at 4 k-points): 45 s on 16 vCPUs (Intel Xeon).", "HSE06 single point, 4 runs (cell with vacuum): from 69 s (32 atoms, 6 k-points) to 4.2 min (32 atoms, 9 k-points) on 16 vCPUs, summing to 11 min.", "Together these used 26 vCPU-hours.", "These runs were for 6 cuts of its faces together."]}}